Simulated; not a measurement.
{"formula": "Sc2ZrZn3", "space_group": "P4/mmm", "property": "electric field gradients and quadrupole couplings", "method": {"name": "r²SCAN", "program": "dft", "known_error": "In our tests on 74 crystals, none a known magnet or with a U, 83 quadrupole couplings lay typically 10% from the measured ones, but small ones can be far off, and in four salts with nearly degenerate d orbitals Fe's Mössbauer splittings were mostly 1.6 to 3 times too large."}, "notes": ["The gradients are for atoms at rest. Vzz is the tensor's principal value of largest size. A coupling is the size of eQVzz/h, for the isotope's tabulated quadrupole moment Q (Stone, IAEA, INDC(NDS)-0833, 2021). A site's number counts its element's sites in the structure's order.", "The gradients are those of the magnetic state, whose order, uneven filling of the orbitals or slight distortion can give a site a gradient or an asymmetry that the structure's symmetry forbids. Where it makes a site's atoms differ, the largest is given. An NQR line leaves out the hyperfine field of that order, which would split it."], "caution": "Some of these results are doubtful; see the notes after them.", "structure": {"cell": {"a": 3.322, "c": 10.01}, "sites": [["Sc", "2g", 0, 0, 0.3333], ["Zr", "1a", 0, 0, 0], ["Zn", "1d", 0.5, 0.5, 0.5], ["Zn", "2h", 0.5, 0.5, 0.1688]], "relaxed_in": "r²SCAN", "starting_structure": "a calculated one from the Alexandria database"}, "values": {"sites": {"Sc": {"Vzz_1e21_V_per_m2": -0.77, "asymmetry": 0.0, "Vzz_axis": "along c", "isotope": "45Sc", "quadrupole_coupling_size_MHz": 4.1, "highest_NQR_line_MHz": 0.878}, "Zr": {"Vzz_1e21_V_per_m2": 2.57, "asymmetry": 0.0, "isotope": "91Zr", "quadrupole_coupling_size_MHz": 10.9, "highest_NQR_line_MHz": 3.28}, "Zn1": {"Vzz_1e21_V_per_m2": -0.71, "asymmetry": 0.0, "isotope": "67Zn", "quadrupole_coupling_size_MHz": 2.09, "highest_NQR_line_MHz": 0.628}, "Zn2": {"Vzz_1e21_V_per_m2": 0.49, "asymmetry": 0.0, "isotope": "67Zn", "quadrupole_coupling_size_MHz": 1.45, "highest_NQR_line_MHz": 0.436}}}, "ground_state": {"method": "r²SCAN", "program": "dft", "energy_above_hull_meV_per_atom": 7, "magnetic_order": "ferromagnetic"}, "notes_on_the_results": {"notes": ["At Zr, Zn1 and Zn2, a coarser mesh of k-points may change the gradient by up to a quarter, or by 0.04 × 10²¹ V/m² where it is small.", "The remaining notes are on the crystal's structure and ground state.", "DFT often gives a metal weak moments that the real one lacks, so this one's may not be real."]}, "run_times": {"this_property": ["r²SCAN single point with electric field gradients, 2 runs (6 atoms, spin-polarised): 23 s (1,800 k-points) and 52 s (3,528 k-points) on 16 vCPUs (AMD EPYC)."]}}